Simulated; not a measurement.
{"formula": "Y6PTe3Se2", "space_group": "C2/m", "property": "electric field gradients and quadrupole couplings", "method": {"name": "r²SCAN+rVV10", "program": "dft", "known_error": "In our tests on 74 crystals, 83 quadrupole couplings of various elements lay typically 10% from the measured ones, and within 25% four times in five, though small ones can be far off."}, "notes": ["The gradients are for atoms at rest. Vzz is the tensor's principal value of largest size. A site's number counts its element's sites in the structure's order.", "Spin–orbit coupling is left out, which can move the gradients at and beside Te. In our tests it moved some heavy elements' by next to nothing, and Bi's in Bi₂Se₃ by over half."], "caution": "Some of these results are doubtful; see the notes after them.", "structure": {"cell": {"a": 7.204, "b": 12.487, "c": 7.372, "beta": 108.99}, "sites": [["Y", "4i", 0.2433, 0, 0.7841], ["Y", "8j", 0.2289, 0.1581, 0.2128], ["P", "2a", 0, 0, 0], ["Te", "2d", 0, 0.5, 0.5], ["Te", "4h", 0, 0.1714, 0.5], ["Se", "4g", 0, 0.3342, 0]], "relaxed_in": "r²SCAN+rVV10", "starting_structure": "a calculated one from the Alexandria database"}, "values": {"sites": {"Y1": {"Vzz_1e21_V_per_m2": -3.33, "asymmetry": 0.2}, "Y2": {"Vzz_1e21_V_per_m2": -3.42, "asymmetry": 0.17}, "P": {"Vzz_1e21_V_per_m2": 0.11, "asymmetry": 0.92, "Vzz_axis": "towards a neighbouring Y"}, "Te1": {"Vzz_1e21_V_per_m2": 5.86, "asymmetry": 0.62}, "Te2": {"Vzz_1e21_V_per_m2": 4.73, "asymmetry": 0.7}, "Se": {"Vzz_1e21_V_per_m2": -1.27, "asymmetry": 0.18}}}, "ground_state": {"method": "r²SCAN+rVV10", "program": "dft", "energy_above_hull_meV_per_atom": 9, "magnetic_order": "none"}, "notes_on_the_results": {"notes": ["At P, a coarser mesh of k-points changes the gradient by 11%.", "By Löwdin's projections, P's p orbital along the axis of Vzz holds 1.32 electrons, and the two across it 1.32 each on average. These counts move charge from anions to cations, so they compare only between sites with like neighbours, and to about 0.03 electron. In our tests an imbalance of under 0.2 electron followed the gradient poorly.", "At Y1, Y2, Te1, Te2 and Se, a coarser mesh of k-points may change the gradient by up to a quarter, or by 0.04 × 10²¹ V/m² where it is small.", "Where the asymmetry is near 1, Vzz's sign and axis say little."]}, "run_times": {"this_property": ["r²SCAN+rVV10 single point with electric field gradients, 2 runs (12 atoms): 18 s (288 k-points) and 29 s (600 k-points) on 16 vCPUs (AMD EPYC).", "r²SCAN+rVV10 single point (12 atoms, 288 k-points): 22 s on 16 vCPUs (AMD EPYC).", "Together these used 18 vCPU-minutes."]}}